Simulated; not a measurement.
{"formula": "YRhP", "space_group": "P2_13", "property": "plasma frequency and Fermi velocity", "method": {"name": "r²SCAN", "program": "The DFT code and BoltzTraP2 26.3.1", "known_error": "In our tests on 28 metals, its plasma frequencies missed the measured ones by 13% in the median and were mostly too high, most of all in the magnets Fe and FeSn, at 1.7 and 2.6 times the measured."}, "notes": ["BoltzTraP2 interpolated the bands from 352 irreducible k-points. The sums over the Fermi surface are at 300 K, without spin–orbit coupling. The plasma frequency is Drude's, unscreened. All electrons are taken to have one mean free path λ, which isn't calculated. Correlations that make electrons heavier are left out."], "caution": "Some of these results are doubtful; see the notes after them.", "values": {"plasma_frequency_eV": 1.1, "rms_fermi_velocity_1e5_m_per_s": 2.15, "resistivity_times_mean_free_path_1e-16_ohm_m2": 102}, "structure": {"cell": {"a": 6.105}, "sites": [["Y", "4a", 0.0848, 0.0848, 0.0848], ["Rh", "4a", 0.4264, 0.4264, 0.4264], ["P", "4a", 0.8126, 0.8126, 0.8126]], "relaxed_in": "r²SCAN", "starting_structure": "a calculated one from the Open Quantum Materials Database"}, "ground_state": {"method": "r²SCAN", "program": "dft", "energy_above_hull_meV_per_atom": 17, "magnetic_order": "none"}, "notes_on_the_results": {"notes": ["On their own k-mesh, these sums have 0.19 states per eV and atom at the Fermi level.", "In this method it has few carriers, whose number rests on a slight overlap of the bands, so these figures are only rough.", "The remaining notes are on the crystal's structure and ground state.", "Another structure of this formula, one built by analogy with a form of LaRhP, in space group I4_1md, lies 8 meV per atom below the crystal."]}, "run_times": {"this_property": ["r²SCAN single point with band energies (12 atoms, 250 k-points, bands at 35 k-points): 20 s on 4 vCPUs (Intel Xeon).", "r²SCAN single point with band energies, 6 runs (12 atoms, 250 k-points): from 11 s (bands at 69 k-points) to 24 s (bands at 320 k-points) on 16 vCPUs (AMD EPYC), summing to 2.0 min.", "BoltzTraP2, band interpolation and Boltzmann transport, 4 runs (12 atoms): from 3 s (4 bands, 35 irreducible k-points) to 4 s (5 bands, 152 irreducible k-points) on 4 vCPUs (AMD EPYC), summing to 13 s.", "Together these used 34 vCPU-minutes."]}}